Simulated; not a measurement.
{"formula": "SrCo4Ge6", "space_group": "I-42m", "property": "relaxed structure and formation energy", "method": {"name": "r²SCAN", "program": "dft", "known_error": "On alloys and other crystals with few anions or none in our tests, it missed measured formation enthalpies by 0.05 eV per atom and volumes by 1.5% on average. Its competing phases and elements may have used any of our builds. Put on one zero, their energies agreed within 0.13 meV per atom in nine of ten, but about one magnetic run in fifty ended in another state."}, "notes": ["A learned potential took the relaxation's first steps, and DFT finished it. No distortion of lower symmetry was looked for, except any that an order of spins or orbitals brings, so the crystal may be unstable against one.", "The hull is built from a list of measured and predicted phases of these elements, in the same method. Most of those were relaxed by a learned potential and then loosely by DFT, which in a few left the potential's cell as it was.", "In our tests the cohesive energies of 22 transition metals missed by 0.4 eV per atom on average, and a compound carries its elements' errors in proportion.", "The states at the Fermi level are averaged over about 0.1 eV.", "A label such as Ge1 counts that element's sites, in the structure's order.", "The formation energy is relative to fcc Sr (ferromagnetic in r²SCAN, unlike the real metal; the moments lower that metal by about 8 meV per Sr atom), ferromagnetic fcc Co (lower in r²SCAN than its usual form) and diamond Ge.", "Our list of phases has no other structure of this formula, so none was compared.", "r²SCAN puts the magnetic metals Cr, Fe and Co too low in energy beside many of their compounds, so one that has been made can seem unstable, most of all where that element is among its competing phases. In our tests, the formation energies of CoSb, Co₂P, Zr₂Co, HfCo₂, FeGe, FeSi and Cr₃Si lay about 0.1 to 0.2 eV per atom above measured ones, but those of Pt's alloys with Cr or Fe (CrPt₃, FePt, FePt₃ and Fe₃Pt) lay about as far below."], "values": {"formation_energy_eV_per_atom": -0.177, "energy_above_hull_meV_per_atom": 55, "cohesive_energy_eV_per_atom": 4.18, "band_gap_eV": 0.0, "states_at_fermi_level_per_eV_per_atom": 0.37, "unenhanced_sommerfeld_coefficient_mJ_per_K2_per_mol_of_atoms": 0.88, "density_g_per_cm3": 7.41, "volume_Å3_per_atom": 15.47, "magnetic_order": "none", "dimensions_of_bonding": 3, "is_polar": false, "nearest_neighbours_Å": {"Co–Ge": 2.29, "Sr–Ge": 3.07}, "neighbours": {"Sr": "12 Ge (4 at 3.07, 4 at 3.16 and 4 at 3.29 Å) and 4 Co at 3.07 Å", "Co": "6 Ge at 2.29 to 2.47 Å, 2 Co at 2.59 Å and 1 Sr at 3.07 Å [1 more Co at 2.98 Å]", "Ge1": "4 Co at 2.47 Å, 4 Ge at 2.85 Å and 2 Sr at 3.16 Å", "Ge2": "4 Co (1 at 2.29, 2 at 2.39 and 1 at 2.42 Å), 2 Ge at 2.85 Å and 2 Sr at 3.07 and 3.29 Å [1 more Ge at 3.26 Å]"}, "lowest_mixture_of_other_formulas": [{"formula": "CoGe", "space_group": "Pnma", "share_of_atoms": 0.727, "formation_energy_eV_per_atom": -0.104, "structure_is_by_analogy": true}, {"formula": "SrGe2", "space_group": "P-3m1", "share_of_atoms": 0.273, "formation_energy_eV_per_atom": -0.572, "structure_is_from": "the Materials Project"}], "energy_above_that_mixture_meV_per_atom": 55}, "structure": {"cell": {"a": 6.316, "c": 8.53}, "sites": [["Sr", "2a", 0, 0, 0], ["Co", "8i", 0.1666, 0.1666, 0.4119], ["Ge", "4c", 0, 0.5, 0], ["Ge", "8i", 0.1822, 0.1822, 0.6948]], "relaxed_in": "r²SCAN", "before_relaxation": {"source": "a calculated one from the Open Quantum Materials Database", "space_group": "I-42m", "cell": {"a": 6.369, "c": 8.621}, "sites": [["Sr", "2a", 0, 0, 0], ["Co", "8i", 0.1677, 0.1677, 0.4134], ["Ge", "4c", 0, 0.5, 0], ["Ge", "8i", 0.1809, 0.1809, 0.6966]]}}, "notes_on_the_results": {"notes": ["The relaxed crystal is itself among the listed phases, one built by analogy with a form of MgCo₄Ge₆.", "No lower state came from starting with parallel or opposed spins."]}, "run_times": {"relaxation_and_ground_state": ["The learned potential PET-OMat, first guess at the structure, which DFT may not use (11 atoms): 9 s on 4 vCPUs (AMD EPYC).", "r²SCAN single point, 7 runs (11 atoms): from 12 s (192 k-points, light settings) to 32 s (192 k-points, spin-polarised, light settings) on 4 vCPUs (AMD EPYC), summing to 2.8 min.", "r²SCAN single point, 4 runs (spin-polarised, light settings): from 8 s (22 atoms, 96 k-points) to 15 s (11 atoms, 192 k-points) on 16 vCPUs (AMD EPYC), summing to 45 s.", "r²SCAN relaxation (11 atoms, 6×6×6 k-mesh, 5 steps): 11 s on 16 vCPUs (AMD EPYC).", "r²SCAN single point with band energies (11 atoms, 7×7×7 k-mesh, bands at 145 k-points): 11 s on 16 vCPUs (AMD EPYC).", "Together these used 30 vCPU-minutes."]}}